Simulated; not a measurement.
{"formula": "BaGdCo2O5", "space_group": "P4/mmm", "property": "electric field gradients and quadrupole couplings", "method": {"name": "r²SCAN+U (U = 2.3 eV on Co)", "program": "dft", "known_error": "In our tests on 74 crystals, none a known magnet or with a U, 83 quadrupole couplings lay typically 10% from the measured ones, but small ones can be far off, and in four salts with nearly degenerate d orbitals Fe's Mössbauer splittings were mostly 1.6 to 3 times too large."}, "notes": ["The gradients are for atoms at rest. Vzz is the tensor's principal value of largest size. A coupling is the size of eQVzz/h, for the isotope's tabulated quadrupole moment Q (Stone, IAEA, INDC(NDS)-0833, 2021). A site's number counts its element's sites in the structure's order.", "Spin–orbit coupling is left out, which can move the gradients at and beside Gd. In our tests it moved some heavy elements' by next to nothing, and Bi's in Bi₂Se₃ by over half.", "The gradient at Gd is less sure than the known error says: in our tests on three metals, Gd's was 0.4 to 1.6 times the measured one.", "The gradients are those of the magnetic state, whose order, uneven filling of the orbitals or slight distortion can give a site a gradient or an asymmetry that the structure's symmetry forbids. Where it makes a site's atoms differ, the largest is given. An NQR line leaves out the hyperfine field of that order, which would split it.", "The remaining notes are on the crystal's structure and ground state.", "r²SCAN+U can choose the wrong magnetic order, or give one to a crystal that really has none."], "caution": "Some of these results are doubtful; see the notes after them.", "values": {"sites": {"Ba": {"Vzz_1e21_V_per_m2": 9.61, "asymmetry": 0.01, "isotope": "137Ba", "quadrupole_coupling_size_MHz": 54.8, "highest_NQR_line_MHz": 27.4}, "Gd": {"Vzz_1e21_V_per_m2": -5.06, "asymmetry": 0.02, "isotope": "155Gd", "quadrupole_coupling_size_MHz": 155, "highest_NQR_line_MHz": 77.7}, "Co": {"Vzz_1e21_V_per_m2": -6.69, "asymmetry": 0.66, "Vzz_axis": "at right angles to c", "isotope": "59Co", "quadrupole_coupling_size_MHz": 67.9, "highest_NQR_line_MHz": 13.9}, "O1": {"Vzz_1e21_V_per_m2": 6.5, "asymmetry": 0.01, "isotope": "17O", "quadrupole_coupling_size_MHz": 4.03, "highest_NQR_line_MHz": 1.21}, "O2": {"Vzz_1e21_V_per_m2": 9.64, "asymmetry": 0.38, "isotope": "17O", "quadrupole_coupling_size_MHz": 5.97, "highest_NQR_line_MHz": 1.74}}}, "structure": {"cell": {"a": 3.896, "c": 7.576}, "sites": [["Ba", "1a", 0, 0, 0], ["Gd", "1b", 0, 0, 0.5], ["Co", "2h", 0.5, 0.5, 0.2599], ["O", "1c", 0.5, 0.5, 0], ["O", "4i", 0, 0.5, 0.3097]], "relaxed_in": "r²SCAN+U (U = 2.3 eV on Co)", "starting_structure": "a calculated one from the Materials Project"}, "ground_state": {"method": "r²SCAN+U", "program": "dft", "energy_above_hull_meV_per_atom": 27, "magnetic_order": "ferrimagnetic", "kind_of_order_is_decided_in_this_method": false}, "notes_on_the_results": {"notes": ["By Löwdin's projections, Co's d orbitals hold 7.20 electrons, and dxy + dx²−y² − (dxz + dyz)/2 − dz² is −0.18, with z along the axis of Vzz. These counts move charge from anions to cations, so they compare only between sites with like neighbours, and to about 0.03 electron. A positive imbalance makes Vzz more positive, but uneven p orbitals, which aren't counted, often outweigh it.", "At Ba, Gd, O1 and O2, a coarser mesh of k-points may change the gradient by up to a quarter, or by 0.04 × 10²¹ V/m² where it is small.", "The remaining notes are on the crystal's structure and ground state.", "The magnetic order is undecided, since the lowest states are too close to rank with confidence.", "The magnetic order is in doubt, since the runs that ranked the orders may have filled the orbitals differently.", "The electrons with a U may settle in several states, and this is the lowest that a search found in this cell.", "The crystal comes out as a metal with its U, which suits insulators: a U favours moments, and an order of charges or orbitals that would open a gap can be missed."]}, "run_times": {"this_property": ["r²SCAN+U single point with electric field gradients, 2 runs (9 atoms, spin-polarised): 97 s (1,536 k-points) and 2.5 min (3,388 k-points) on 16 vCPUs (AMD EPYC).", "r²SCAN+U single point (9 atoms, 784 k-points, spin-polarised): 56 s on 16 vCPUs (AMD EPYC).", "Together these used 81 vCPU-minutes."]}}